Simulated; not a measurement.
{"formula": "Sc2SeS", "space_group": "R-3m", "property": "plasma frequency and Fermi velocity", "method": {"name": "r²SCAN", "program": "The DFT code and BoltzTraP2 26.3.1", "known_error": "In our tests on 28 metals, its plasma frequencies missed the measured ones by 13% in the median and were mostly too high, most of all in the magnets Fe and FeSn, at 1.7 and 2.6 times the measured."}, "notes": ["BoltzTraP2 interpolated the bands from 663 irreducible k-points. The sums over the Fermi surface are at 300 K, without spin–orbit coupling. The plasma frequency is Drude's, unscreened. All electrons are taken to have one mean free path λ, which isn't calculated. Correlations that make electrons heavier are left out."], "caution": "The crystal's structure or ground state is in some doubt; see the notes after the results.", "structure": {"cell": {"a": 3.764, "c": 18.597}, "sites": [["Sc", "6c", 0, 0, 0.2398], ["Se", "3a", 0, 0, 0], ["S", "3b", 0, 0, 0.5]], "relaxed_in": "r²SCAN", "starting_structure": "a calculated one from the Alexandria database"}, "values": {"plasma_frequency_eV": 3.86, "rms_fermi_velocity_1e5_m_per_s": 4.79, "resistivity_times_mean_free_path_1e-16_ohm_m2": 17.3, "lowest_plasma_frequency_eV": 2.53, "highest_plasma_frequency_eV": 4.38, "resistivity_times_mean_free_path_along_best_axis_1e-16_ohm_m2": 13.8, "resistivity_times_mean_free_path_along_worst_axis_1e-16_ohm_m2": 34.5}, "ground_state": {"method": "r²SCAN", "program": "dft", "energy_above_hull_meV_per_atom": 41, "magnetic_order": "none"}, "notes_on_the_results": {"notes": ["The plasma frequency is 4.38 eV in the ab plane and 2.53 along c, with a root mean square of 3.86. On their own k-mesh, these sums have 0.47 states per eV and atom at the Fermi level.", "The resistivity times λ is 13.8 × 10⁻¹⁶ Ω m² in the ab plane and 34.5 along c, with a harmonic mean of 17.3.", "The remaining notes are on the crystal's structure and ground state.", "The crystal lies 41 meV per atom above another structure of this formula, one built by analogy with a form of Sc₂CSe, in space group P6_3/mmc."]}, "run_times": {"this_property": ["r²SCAN single point with band energies, 5 runs (4 atoms, 784 k-points): from 8 s (bands at 98 k-points) to 16 s (bands at 663 k-points) on 4 vCPUs (AMD EPYC), summing to 57 s.", "BoltzTraP2, band interpolation and Boltzmann transport, 3 runs (4 atoms, 5 bands): from 6 s (98 irreducible k-points) to 8 s (663 irreducible k-points) on 4 vCPUs (AMD EPYC), summing to 20 s.", "Together these used 5.1 vCPU-minutes."]}}